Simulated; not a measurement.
{"formula": "LaRuGa2", "space_group": "Pnma", "property": "optical response and colour of a metal", "method": {"name": "r²SCAN", "program": "dft", "known_error": "In our tests on 21 metals, its reflectance near 633 nm missed the measured one by 4 percentage points in the median, but by 19 to 28 in copper, TiN and AuAl₂, and in an earlier test by 38 in VN."}, "notes": ["The spectrum is that of independent particles, without local fields or spin–orbit coupling. The free electrons' damping isn't calculated, but taken as 0.1 eV. The transitions between bands are smeared by 0.1 eV, and their lifetimes, which would smooth peaks and dips, are left out.", "A reflectance is a flat surface's at normal incidence, and the colour is that of its mirror reflection in daylight. They and ε are means over polarisations. The film is free-standing and has that mean ε, and the sunlight is AM1.5G. The sphere is far smaller than the wavelength, and a value for a range is a mean over photon energy.", "r²SCAN misplaces the f levels of La, so the transitions from or to them are unreliable.", "The lowest plasmon is taken as the first energy at which ε₁ rises through zero with an ε₂ under 2, or under 5 if that zero is sharp. The strongest peak of energy loss can lie far higher. Over 8 eV ε₁ often grazes zero, so the plasmon can be many eV wide, and another zero could have counted. Its energy hasn't been tested against measurement."], "values": {"unscreened_plasma_energy_of_free_electrons_eV": 1.69, "least_unscreened_plasma_energy_over_polarisations_eV": 1.09, "polarisation_of_plasmon_and_onset": "along a", "lowest_plasmon_eV": 14.41, "interband_onset_eV": null, "reflectance_percent": {"450 nm": 51, "550 nm": 51, "633 nm": 52, "650 nm": 52}, "permittivity_at_633_nm": {"ε1": 8.7, "ε2": 23}, "interband_ε2": {"0.5 eV": 24, "0.75 eV": 34, "1 eV": 29, "1.25 eV": 24, "1.5 eV": 22, "2 eV": 23, "3 eV": 18, "5 eV": 8.9}, "colour_CIELAB": {"L*": 77, "a*": 1, "b*": 0, "C*": 1}, "sunlight_absorbed_by_an_opaque_piece_percent": 47, "daylight_through_a_10_nm_film_percent": 21, "width_of_hyperbolic_range_eV": 0.0, "absorption_of_a_small_sphere_in_water_um2_per_um3": {"400 to 700 nm": 11, "700 to 1350 nm": 3.8}, "mean_interband_ε2_from_800_to_2500_nm": 27}, "structure": {"cell": {"a": 7.519, "b": 6.766, "c": 6.253}, "sites": [["La", "4c", 0.0409, 0.25, 0.1028], ["Ru", "4c", 0.3481, 0.25, 0.8439], ["Ga", "8d", 0.1467, 0.0594, 0.5862]], "relaxed_in": "r²SCAN", "starting_structure": "a calculated one from the Open Quantum Materials Database"}, "ground_state": {"method": "r²SCAN", "program": "dft", "energy_above_hull_meV_per_atom": 0, "magnetic_order": "none"}, "notes_on_the_results": {"notes": ["The free electrons' plasma energy is 1.69 eV (2.4 along a, 1.1 along b and 1.3 along c). The plasmon is given for light polarised along a, where the crystal conducts best. That polarisation's ε₁ first rises through zero at 0.26 eV, but with an ε₂ of 107 that is too damped to count as a plasmon. The lowest zero that is sharp, or has little loss, is the plasmon at 14.41 eV.", "Up to 8 eV, the mean ε₂ of the transitions between bands has local peaks of 35 at 0.8 eV and 27 at 1.7 eV. For light polarised along a, the ε₂ of the transitions between bands is already over 1 at 0.3 eV, the lowest energy that is looked at, so no onset is given. A clear window, in which it stays under 1 just above the plasmon, is looked for only where the plasmon lies under 5 eV.", "At 633 nm, depending on the polarisation, it reflects 54% along a, 50% along b and 51% along c, a contrast of 5 points by the unrounded values.", "The absorption of a small sphere of it in water has no strong, clear peak between 0.5 and 5 eV, but rises to 56 μm² per μm³ by 5 eV. The sphere's plasmon needs ε₁ near −3.5 and a small ε₂.", "From 3.01 eV to 3.67 eV, ε₁ is negative for one polarisation and positive for another, and that is the widest of several such stretches. But to count as hyperbolic it has to be larger in size than ε₂ in both, and no such range is 0.05 eV wide. Within that stretch it comes nearest at 3.20 eV, where ε is −2.4 + 18i along a, 0.71 + 15i along b and 1.4 + 16i along c."]}, "run_times": {"this_property": ["r²SCAN single point with independent-particle optics (16 atoms, 200 k-points, 100-point k-mesh for the optics, 268 bands, k·p interpolation between the k-points): 76 s on 16 vCPUs (AMD EPYC)."]}}